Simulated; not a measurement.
{"formula": "Sc4NiZnGa2", "space_group": "R-3m", "property": "plasma frequency and Fermi velocity", "method": {"name": "r²SCAN", "program": "The DFT code and BoltzTraP2 26.3.1", "known_error": "In our tests on 28 metals, its plasma frequencies missed the measured ones by 13% in the median and were mostly too high, most of all in the magnets Fe and FeSn, at 1.7 and 2.6 times the measured."}, "notes": ["BoltzTraP2 interpolated the bands from 144 irreducible k-points. The sums over the Fermi surface are at 300 K, without spin–orbit coupling. The plasma frequency is Drude's, unscreened. All electrons are taken to have one mean free path λ, which isn't calculated. Correlations that make electrons heavier are left out."], "structure": {"cell": {"a": 4.664, "c": 22.715}, "sites": [["Sc", "6c", 0, 0, 0.1206], ["Sc", "6c", 0, 0, 0.3716], ["Ni", "3a", 0, 0, 0], ["Zn", "3b", 0, 0, 0.5], ["Ga", "6c", 0, 0, 0.2474]], "relaxed_in": "r²SCAN", "starting_structure": "a calculated one from the Alexandria database"}, "values": {"plasma_frequency_eV": 3.29, "rms_fermi_velocity_1e5_m_per_s": 4.0, "resistivity_times_mean_free_path_1e-16_ohm_m2": 19.3, "lowest_plasma_frequency_eV": 3.22, "highest_plasma_frequency_eV": 3.42, "resistivity_times_mean_free_path_along_best_axis_1e-16_ohm_m2": 18.1, "resistivity_times_mean_free_path_along_worst_axis_1e-16_ohm_m2": 19.9}, "ground_state": {"method": "r²SCAN", "program": "dft", "energy_above_hull_meV_per_atom": 27, "magnetic_order": "none"}, "notes_on_the_results": {"notes": ["The plasma frequency is 3.22 eV in the ab plane and 3.42 along c, with a root mean square of 3.29. On their own k-mesh, these sums have 0.46 states per eV and atom at the Fermi level.", "The resistivity times λ is 19.9 × 10⁻¹⁶ Ω m² in the ab plane and 18.1 along c, with a harmonic mean of 19.3."]}, "run_times": {"this_property": ["r²SCAN single point with band energies, 2 runs (8 atoms, 338 k-points): 12 s (bands at 58 k-points) and 18 s (bands at 144 k-points) on 4 vCPUs (AMD EPYC).", "r²SCAN single point with band energies (8 atoms, 338 k-points, bands at 320 k-points): 15 s on 16 vCPUs (AMD EPYC).", "BoltzTraP2, band interpolation and Boltzmann transport, 2 runs (8 atoms, 5 bands): 3 s (58 irreducible k-points) and 3 s (144 irreducible k-points) on 4 vCPUs (AMD EPYC).", "Together these used 6.4 vCPU-minutes."]}}